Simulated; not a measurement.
{"formula": "Zr2SeS3", "space_group": "C2/m", "property": "large polarons", "method": {"name": "r²SCAN+rVV10, by Fröhlich's model and Feynman's solution of it, from the band masses, the Born charges and the vibrations at Γ, with the response to a field in r²SCAN", "program": "dft", "known_error": "In our tests on six simple semiconductors and halides, the electrons' coupling lay within 20% of the value that follows from measurements in five (listed by Devreese, arXiv:cond-mat/0004497) and was half of it in CuCl (whose measured phonon we took from memory), and holes, edges of d or f bands and compounds of Pb, Bi or Po weren't tested."}, "notes": ["Spin–orbit coupling is left out. Where an edge is made of the levels of Se, other than s levels, it can change that carrier's mass severalfold, and the other values change with the mass.", "Masses are in electron masses, at the polar phonons' energy from each band edge, and α is the Fröhlich coupling. The model leaves out short-range forces, which can trap a carrier whatever its α.", "Here k is in the reciprocal vectors of the cell that is given."], "caution": "Some of these results are doubtful; see the notes after them.", "structure": {"cell": {"a": 16.075, "b": 3.707, "c": 12.832, "beta": 130.54}, "sites": [["Zr", "4i", 0.2457, 0, 0.1206], ["Zr", "4i", 0.2528, 0, 0.626], ["Se", "4i", 0.1209, 0, 0.6865], ["S", "4i", 0.1314, 0, 0.1949], ["S", "4i", 0.3677, 0, 0.0549], ["S", "4i", 0.3662, 0, 0.5518]], "relaxed_in": "r²SCAN+rVV10", "starting_structure": "a calculated one from the Alexandria database"}, "values": {"electron_frohlich_coupling": null, "electron_polaron_binding_meV": null, "electron_polaron_mass_m_e": null, "hole_frohlich_coupling": null, "hole_polaron_binding_meV": null, "hole_polaron_mass_m_e": null, "mean_longitudinal_polar_phonon_meV": 35}, "ground_state": {"method": "r²SCAN+rVV10", "program": "dft", "energy_above_hull_meV_per_atom": 10, "magnetic_order": "none"}, "notes_on_the_results": {"notes": ["ε∞ is 8.37 and ε₀ is 31.7, and 1/ε∞ − 1/ε₀, as a mean over directions, is 0.0839. The longitudinal polar modes that screen most lie between 23 and 42 meV.", "Electrons, at the zone-boundary point k = (0.5, 0.5, 0): the conductivity mass is 0.50, and α uses ⟨√m⟩² = 0.60. Summed over the polar modes, α is 1.30, and with a mean phonon of 35 meV the length √(ħ/2mω) is 13.6 Å. The polaron is bound by 45.8 meV, and its mass is 0.67. With the band's anisotropy, the coupling is taken to add to the polaron's mass as α = 1.58 would in a round band. By direction and band, the masses run from about 0.28 to 2.5 or more, so one mass stands for them only roughly. None of these numbers for the electrons counts as a value, since in r²SCAN+rVV10 another valley at the zone-boundary point k = (1, 0, −1), or a flat stretch of the band, lies within 0.05 eV of their edge, and the model leaves that out.", "Holes, at Γ: the conductivity mass is 0.38, and α uses ⟨√m⟩² = 0.49. Summed over the polar modes, α is 1.18, and with a mean phonon of 34 meV the length √(ħ/2mω) is 15.2 Å. The polaron is bound by 40.8 meV, and its mass is 0.51. With the band's anisotropy, the coupling is taken to add to the polaron's mass as α = 1.53 would in a round band. By direction and band, the masses run from about 0.18 to 2.1 or more, so one mass stands for them only roughly. None of these numbers for the holes counts as a value, since in r²SCAN+rVV10 another valley at a point near k = (0.32, 0.05, −0.42), or a flat stretch of the band, lies within 0.05 eV of their edge, and the model leaves that out.", "With so narrow a calculated gap, ε∞ and a light band's mass can be far off, and the polarons' values with them.", "The remaining notes are on the crystal's structure and ground state.", "At its size, the gap in r²SCAN+rVV10 is typically 20 to 40% too narrow, by our tests, and can be under half the real one."]}, "run_times": {"this_property": ["r²SCAN+rVV10 finite-difference Γ-point phonons with their ground state (12 atoms, 80 k-points): 1.7 min on 16 vCPUs (AMD EPYC).", "r²SCAN DFPT permittivity and Born charges with their ground state (12 atoms, 80 k-points, 320-point k-mesh for the density and further k-points of its own for the field's response): 96 s on 16 vCPUs (AMD EPYC).", "r²SCAN+rVV10 single point with band energies, 6 runs (12 atoms, 80 k-points): from 7 s (bands at 16 k-points) to 16 s (bands at 189 k-points) on 16 vCPUs (AMD EPYC), summing to 61 s.", "r²SCAN+rVV10 single point with band energies, 2 runs (12 atoms, 80 k-points): 13 s (bands at 11 k-points) and 15 s (bands at 8 k-points) on 4 vCPUs (AMD EPYC).", "Together these used 71 vCPU-minutes."]}}